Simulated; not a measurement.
{"formula": "Bi2Te3", "space_group": "R-3m", "property": "the electronic and static permittivities, Born charges and optical vibrations at Γ", "method": {"name": "a repeat of the dielectric response, starting from the crystal as relaxed in r²SCAN+rVV10", "program": "VASP 6.6.1; our DFT code", "the_first_calculation_was_run_in": "r²SCAN+rVV10", "as_run": ["The electronic permittivity wasn't repeated. In r²SCAN+rVV10 the least direct gap is only 0.70 eV, and under 1 eV VASP's response needs more k-points than we give it time for. The ions' part of the permittivity wasn't repeated."], "the_first_calculation_in_general": "Perturbation theory gives the electronic permittivity and, except in most magnets, the Born charges. Where it can't take the ground state's functional, another stands in. Harmonic vibrations give the ions' part. Against measurements, r²SCAN's electronic permittivity was typically 5% off (HSE06's 2%), at worst 31% high or 66% low, and the top frequency 3%. Across 120 crystals, r²SCAN's static permittivity was typically 4% off below 20, and 21% above. Our DFT code gives the electrons' response and force constants. A repeat uses VASP. Our own scripts take slopes where runs give only forces or Berry phases, impose symmetry and sum rules, find the modes, and apply Gonze and Lee's formulas."}, "notes": ["VASP calculated the vibrations at Γ from displacements in r²SCAN+rVV10, for the crystal as our DFT code relaxed it."], "caution": "Some of these results are doubtful; see the notes after them.", "values": {"lowest_optical_vibration_at_Γ_in_cm⁻¹": 39, "highest_vibration_at_Γ_without_the_longitudinal_shift_in_cm⁻¹": 146}, "structure": {"cell": {"a": 4.393, "c": 31.47}, "sites": [["Bi", "6c", 0, 0, 0.3982], ["Te", "3a", 0, 0, 0], ["Te", "6c", 0, 0, 0.2141]], "relaxed_in": "r²SCAN+rVV10", "starting_structure": "a measured one from the Crystallography Open Database"}, "notes_on_the_results": {"notes": ["The electronic permittivity wasn't repeated. In r²SCAN+rVV10 the least direct gap is only 0.70 eV, and under 1 eV VASP's response needs more k-points than we give it time for. The ions' part of the permittivity wasn't repeated.", "The Born charges weren't repeated either, so only the lowest and highest transverse frequencies count as repeated.", "Optical vibrations at Γ in cm⁻¹, each with the element that has the largest share of its kinetic energy: 39 (×2, 72% Bi), 61 (55% Bi), 66 (×2, 56% Te), 103 (×2, 96% Te), 110 (×2, 72% Te), 111 (95% Te), 136 (57% Te), 146 (55% Te). In a polar crystal these are the transverse frequencies."]}, "run_times": {"this_calculation": ["Our DFT code, r²SCAN+rVV10 finite-difference Γ-point phonons with their ground state (5 atoms, 968 k-points): 3.0 min on 16 vCPUs (Intel Xeon)."]}}